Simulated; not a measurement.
{"formula": "Sn2P2Se6", "space_group": "P2_1/c", "property": "infrared spectrum", "method": {"name": "r²SCAN+rVV10, from the harmonic vibrations at Γ and the Born charges, with the response to a field in r²SCAN", "program": "dft", "known_error": "In our tests of r²SCAN on 200 measured infrared and Raman lines of 41 crystals, half of the frequencies were within 1.6% and nine in ten within 7%, soft ones worst, but no intensity was compared with a measurement."}, "notes": ["By symmetry, the optical modes are 15Ag + 15Bg, seen in Raman spectra alone; and 14Au + 13Bu, seen in infrared spectra alone.", "Only a few kinds of bond are examined in naming a mode's motion, so it may also stretch others.", "The lines are at their harmonic, transverse frequencies. Stability away from Γ wasn't calculated. Intensities are areas, averaged over directions and for a mole of the formula as it's written. A relative one has the largest as 100, and is null where symmetry forbids the line. Brackets give the direction of the field that is absorbed. Only the main shares of the kinetic energy are given.", "The values leave out spin–orbit coupling.", "The remaining notes are on the crystal's structure and ground state.", "The gap in r²SCAN+rVV10 is typically 20 to 30% too narrow, by our tests."], "structure": {"cell": {"a": 6.852, "b": 7.673, "c": 11.909, "beta": 124.36}, "sites": [["Sn", "4e", 0.2482, 0.128, 0.2891], ["P", "4e", 0.1224, 0.6062, 0.0673], ["Se", "4e", 0.1048, 0.1881, 0.9412], ["Se", "4e", 0.2912, 0.6985, 0.9646], ["Se", "4e", 0.3783, 0.0065, 0.7669]], "relaxed_in": "r²SCAN+rVV10", "starting_structure": "a measured one from the Crystallography Open Database"}, "values": {"infrared_active_lines": 27, "strongest_line_cm-1": 421, "its_intensity_km_per_mol": 456, "total_intensity_km_per_mol": 2896, "highest_polar_longitudinal_frequency_cm-1": 459, "lines": [{"frequency_cm-1": 37, "symmetry": "Ag", "relative_intensity": null, "raman_active": true, "kinetic_energy": "Sn 86%"}, {"frequency_cm-1": 39, "symmetry": "Au (∥ b)", "relative_intensity": 13, "raman_active": false, "kinetic_energy": "Sn 55%, Se 39%"}, {"frequency_cm-1": 41, "symmetry": "Bu (⊥ b)", "relative_intensity": 70, "raman_active": false, "kinetic_energy": "Sn 81%, Se 18%", "motion": "stretches Sn–Se"}, {"frequency_cm-1": 43, "symmetry": "Au (∥ b)", "relative_intensity": 27, "raman_active": false, "kinetic_energy": "Sn 84%"}, {"frequency_cm-1": 50, "symmetry": "Bg", "relative_intensity": null, "raman_active": true, "kinetic_energy": "Sn 78%, Se 21%"}, {"frequency_cm-1": 52, "symmetry": "Ag", "relative_intensity": null, "raman_active": true, "kinetic_energy": "Sn 84%, Se 16%"}, {"frequency_cm-1": 53, "symmetry": "Ag", "relative_intensity": null, "raman_active": true, "kinetic_energy": "Sn 54%, Se 43%"}, {"frequency_cm-1": 54, "symmetry": "Bg", "relative_intensity": null, "raman_active": true, "kinetic_energy": "Se 52%, Sn 46%"}, {"frequency_cm-1": 63, "symmetry": "Au (∥ b)", "relative_intensity": 26, "raman_active": false, "kinetic_energy": "Se 50%, Sn 38%", "motion": "stretches Sn–Se"}, {"frequency_cm-1": 63, "symmetry": "Bu (⊥ b)", "relative_intensity": 24, "raman_active": false, "kinetic_energy": "Se 61%, Sn 33%", "motion": "shifts P₂Se₆ groups"}, {"frequency_cm-1": 65, "symmetry": "Bg", "relative_intensity": null, "raman_active": true, "kinetic_energy": "Se 52%, Sn 48%"}, {"frequency_cm-1": 66, "symmetry": "Ag", "relative_intensity": null, "raman_active": true, "kinetic_energy": "Se 68%, Sn 30%", "motion": "turns P₂Se₆ groups"}, {"frequency_cm-1": 72, "symmetry": "Bu (⊥ b)", "relative_intensity": 44, "raman_active": false, "kinetic_energy": "Se 56%, Sn 32%", "motion": "stretches Sn–Se"}, {"frequency_cm-1": 73, "symmetry": "Au (∥ b)", "relative_intensity": 5, "raman_active": false, "kinetic_energy": "Se 76%, Sn 23%", "motion": "bends P₂Se₆ groups"}, {"frequency_cm-1": 75, "symmetry": "Bu (⊥ b)", "relative_intensity": 34, "raman_active": false, "kinetic_energy": "Sn 49%, Se 48%", "motion": "stretches Sn–Se"}, {"frequency_cm-1": 78, "symmetry": "Bg", "relative_intensity": null, "raman_active": true, "kinetic_energy": "Sn 54%, Se 45%"}, {"frequency_cm-1": 83, "symmetry": "Au (∥ b)", "relative_intensity": 0, "raman_active": false, "kinetic_energy": "Se 87%"}, {"frequency_cm-1": 84, "symmetry": "Ag", "relative_intensity": null, "raman_active": true, "kinetic_energy": "Se 76%, Sn 21%", "motion": "turns P₂Se₆ groups"}, {"frequency_cm-1": 87, "symmetry": "Bu (⊥ b)", "relative_intensity": 33, "raman_active": false, "kinetic_energy": "Se 83%, Sn 15%", "motion": "bends P₂Se₆ groups"}, {"frequency_cm-1": 92, "symmetry": "Ag", "relative_intensity": null, "raman_active": true, "kinetic_energy": "Se 96%", "motion": "bends P₂Se₆ groups"}, {"frequency_cm-1": 93, "symmetry": "Au (∥ b)", "relative_intensity": 0, "raman_active": false, "kinetic_energy": "Se 73%, Sn 22%", "motion": "stretches Sn–Se"}, {"frequency_cm-1": 99, "symmetry": "Bg", "relative_intensity": null, "raman_active": true, "kinetic_energy": "Se 76%, Sn 20%", "motion": "turns P₂Se₆ groups"}, {"frequency_cm-1": 99, "symmetry": "Au (∥ b)", "relative_intensity": 4, "raman_active": false, "kinetic_energy": "Se 88%", "motion": "bends P₂Se₆ groups"}, {"frequency_cm-1": 101, "symmetry": "Bu (⊥ b)", "relative_intensity": 34, "raman_active": false, "kinetic_energy": "Se 91%", "motion": "bends P₂Se₆ groups"}, {"frequency_cm-1": 103, "symmetry": "Bg", "relative_intensity": null, "raman_active": true, "kinetic_energy": "Se 84%", "motion": "stretches Sn–Se"}, {"frequency_cm-1": 108, "symmetry": "Bu (⊥ b)", "relative_intensity": 5, "raman_active": false, "kinetic_energy": "Se 95%", "motion": "bends P₂Se₆ groups"}, {"frequency_cm-1": 109, "symmetry": "Bg", "relative_intensity": null, "raman_active": true, "kinetic_energy": "Se 96%", "motion": "bends P₂Se₆ groups"}, {"frequency_cm-1": 109, "symmetry": "Ag", "relative_intensity": null, "raman_active": true, "kinetic_energy": "Se 86%", "motion": "bends P₂Se₆ groups"}, {"frequency_cm-1": 119, "symmetry": "Ag", "relative_intensity": null, "raman_active": true, "kinetic_energy": "Se 98%", "motion": "bends P₂Se₆ groups"}, {"frequency_cm-1": 121, "symmetry": "Au (∥ b)", "relative_intensity": 2, "raman_active": false, "kinetic_energy": "Se 79%, Sn 16%", "motion": "bends P₂Se₆ groups"}, {"frequency_cm-1": 125, "symmetry": "Bg", "relative_intensity": null, "raman_active": true, "kinetic_energy": "Se 81%, Sn 16%", "motion": "stretches Sn–Se"}, {"frequency_cm-1": 129, "symmetry": "Bu (⊥ b)", "relative_intensity": 7, "raman_active": false, "kinetic_energy": "Se 88%", "motion": "bends P₂Se₆ groups"}, {"frequency_cm-1": 129, "symmetry": "Ag", "relative_intensity": null, "raman_active": true, "kinetic_energy": "Se 95%", "motion": "bends P₂Se₆ groups"}, {"frequency_cm-1": 132, "symmetry": "Au (∥ b)", "relative_intensity": 0, "raman_active": false, "kinetic_energy": "Se 89%", "motion": "bends P₂Se₆ groups"}, {"frequency_cm-1": 138, "symmetry": "Bg", "relative_intensity": null, "raman_active": true, "kinetic_energy": "Se 91%", "motion": "bends P₂Se₆ groups"}, {"frequency_cm-1": 149, "symmetry": "Ag", "relative_intensity": null, "raman_active": true, "kinetic_energy": "Se 89%", "motion": "bends P₂Se₆ groups"}, {"frequency_cm-1": 151, "symmetry": "Bg", "relative_intensity": null, "raman_active": true, "kinetic_energy": "Se 89%", "motion": "bends P₂Se₆ groups"}, {"frequency_cm-1": 156, "symmetry": "Bu (⊥ b)", "relative_intensity": 10, "raman_active": false, "kinetic_energy": "Se 84%, Sn 16%", "motion": "bends P₂Se₆ groups"}, {"frequency_cm-1": 157, "symmetry": "Au (∥ b)", "relative_intensity": 0, "raman_active": false, "kinetic_energy": "Se 89%", "motion": "bends P₂Se₆ groups"}, {"frequency_cm-1": 159, "symmetry": "Ag", "relative_intensity": null, "raman_active": true, "kinetic_energy": "Se 90%", "motion": "bends P₂Se₆ groups"}, {"frequency_cm-1": 172, "symmetry": "Bg", "relative_intensity": null, "raman_active": true, "kinetic_energy": "Se 84%", "motion": "bends P₂Se₆ groups"}, {"frequency_cm-1": 174, "symmetry": "Bu (⊥ b)", "relative_intensity": 13, "raman_active": false, "kinetic_energy": "Se 73%, P 26%", "motion": "bends P₂Se₆ groups"}, {"frequency_cm-1": 176, "symmetry": "Au (∥ b)", "relative_intensity": 14, "raman_active": false, "kinetic_energy": "Se 78%, P 19%", "motion": "bends P₂Se₆ groups"}, {"frequency_cm-1": 217, "symmetry": "Bg", "relative_intensity": null, "raman_active": true, "kinetic_energy": "Se 97%"}, {"frequency_cm-1": 218, "symmetry": "Ag", "relative_intensity": null, "raman_active": true, "kinetic_energy": "Se 97%"}, {"frequency_cm-1": 292, "symmetry": "Bu (⊥ b)", "relative_intensity": 20, "raman_active": false, "kinetic_energy": "P 56%, Se 44%", "motion": "stretches P–Se symmetrically"}, {"frequency_cm-1": 294, "symmetry": "Au (∥ b)", "relative_intensity": 1, "raman_active": false, "kinetic_energy": "P 58%, Se 41%", "motion": "stretches P–Se symmetrically"}, {"frequency_cm-1": 421, "symmetry": "Bu (⊥ b)", "relative_intensity": 100, "raman_active": false, "kinetic_energy": "P 81%, Se 18%", "motion": "stretches P–Se antisymmetrically"}, {"frequency_cm-1": 427, "symmetry": "Au (∥ b)", "relative_intensity": 0, "raman_active": false, "kinetic_energy": "P 81%, Se 19%", "motion": "stretches P–Se antisymmetrically"}, {"frequency_cm-1": 429, "symmetry": "Ag", "relative_intensity": null, "raman_active": true, "kinetic_energy": "P 86%", "motion": "stretches P–Se antisymmetrically"}, {"frequency_cm-1": 431, "symmetry": "Bg", "relative_intensity": null, "raman_active": true, "kinetic_energy": "P 86%", "motion": "stretches P–Se antisymmetrically"}, {"frequency_cm-1": 448, "symmetry": "Au (∥ b)", "relative_intensity": 71, "raman_active": false, "kinetic_energy": "P 81%, Se 19%", "motion": "stretches P–Se antisymmetrically"}, {"frequency_cm-1": 451, "symmetry": "Bu (⊥ b)", "relative_intensity": 78, "raman_active": false, "kinetic_energy": "P 81%, Se 18%", "motion": "stretches P–Se antisymmetrically"}, {"frequency_cm-1": 452, "symmetry": "Ag", "relative_intensity": null, "raman_active": true, "kinetic_energy": "P 85%", "motion": "stretches P–Se antisymmetrically"}, {"frequency_cm-1": 459, "symmetry": "Bg", "relative_intensity": null, "raman_active": true, "kinetic_energy": "P 85%", "motion": "stretches P–Se antisymmetrically"}, {"frequency_cm-1": 470, "symmetry": "Ag", "relative_intensity": null, "raman_active": true, "kinetic_energy": "P 96%"}, {"frequency_cm-1": 474, "symmetry": "Bg", "relative_intensity": null, "raman_active": true, "kinetic_energy": "P 96%", "motion": "stretches P–Se"}]}, "ground_state": {"method": "r²SCAN+rVV10", "program": "dft", "energy_above_hull_meV_per_atom": 12, "magnetic_order": "none"}, "notes_on_the_results": {"notes": ["The Born charges, as means over directions and each element's atoms, are 4.19 for Sn, 1.86 for P and −2.02 for Se. A line's dipole needn't follow from the mean Born charges, since their principal values run from 3.26 to 4.87 for Sn, from 0.45 to 3.15 for P and from −3.17 to −0.89 for Se."]}, "run_times": {"this_property": ["r²SCAN+rVV10 finite-difference Γ-point phonons with their ground state (20 atoms, 36 k-points): 7.5 min on 16 vCPUs (AMD EPYC).", "r²SCAN DFPT permittivity and Born charges with their ground state (20 atoms, 36 k-points, further k-points of its own for the field's response): 3.1 min on 16 vCPUs (AMD EPYC).", "Together these used 2.8 vCPU-hours."]}}